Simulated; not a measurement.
{"formula": "Li2B4O7", "space_group": "I4_1cd", "property": "the elastic constants, and the bulk, shear and Young's moduli, in a hybrid", "method": {"name": "small strains in a hybrid, starting from the crystal as relaxed in PBE0", "program": "dft", "run_in": "PBE0", "as_run": ["The DFT code strained the relaxed crystal in PBE0. Its stresses are corrected for a coarse k-mesh by runs of r²SCAN."], "by_quantity": ["bulk modulus: PBE0, Hill's mean"], "in_general": "The crystal is strained slightly along each independent direction, in the hybrid that relaxed it and its own magnetic order. Each cell's atoms are relaxed on a coarse k-mesh, and r²SCAN's change of stress on a fine one corrects for that, except in a magnetic or correlated insulator, or where a strain nearly closes r²SCAN's gap. The moduli are Hill's means at 0 K. The DFT code relaxes the crystal and each strained cell's atoms, and gives the stresses. Our own scripts combine them and fit the constants."}, "notes": ["The DFT code strained the relaxed crystal in PBE0. Its stresses are corrected for a coarse k-mesh by runs of r²SCAN."], "structure": {"cell": {"a": 9.469, "c": 10.732}, "sites": [["Li", "16b", 0.1672, 0.1814, 0], ["B", "16b", 0.0475, 0.1136, 0.7499], ["B", "16b", 0.0794, 0.3311, 0.6168], ["O", "8a", 0, 0, 0.1735], ["O", "16b", 0.0628, 0.3463, 0.0962], ["O", "16b", 0.0746, 0.1748, 0.3194], ["O", "16b", 0.1282, 0.2214, 0.6851]], "relaxed_in": "PBE0", "starting_structure": "a measured one from the Crystallography Open Database"}, "values": {"bulk_modulus_in_GPa": 42, "shear_modulus_in_GPa": 45, "Young's_modulus_in_GPa": 99}, "notes_on_the_results": {"notes": ["Elastic constants in GPa (atoms relaxed under strains of about 1%, x along a and y in the plane of a and b): C₁₁ = 130, C₁₂ = 6.8, C₁₃ = 25.5, C₃₃ = 41.8, C₄₄ = 57.9, C₆₆ = 58.9.", "A polycrystal, by Hill's mean: bulk modulus 41.8 GPa, shear modulus 44.7 GPa, Young's modulus 98.8 GPa, Poisson's ratio 0.11.", "Held at the hybrid's lattice and not its own, and with its atoms relaxed, r²SCAN gives a bulk modulus of 38.4 GPa and a shear modulus of 43.9 GPa."]}, "run_times": {"this_calculation": ["r²SCAN relaxation in a fixed cell for the elastic constants, 5 runs (52 atoms, 45 k-points): from 31 s (5 steps) to 1.9 min (6 steps) on 16 vCPUs, summing to 4.5 min.", "PBE0 relaxation in a fixed cell for the elastic constants, 4 runs (52 atoms, 2×2×2 k-mesh): from 18 s to 39 s (both of those: 4 steps) on 16 vCPUs, summing to 1.8 min.", "r²SCAN single point for the elastic constants, 4 runs (52 atoms, 2×2×2 k-mesh): 9 to 23 s each on 4 vCPUs, summing to 52 s.", "r²SCAN single point for the elastic constants, 4 runs (52 atoms, 45 k-points): 9 to 27 s each on 16 vCPUs, summing to 58 s.", "Together these used 2.0 vCPU-hours."]}}